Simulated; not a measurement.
{"material": "CaCu5", "structure_type": "space group P6/mmm", "space_group": "P6/mmm (191)", "method": "Plane-wave PAW DFT, on a perfect, fully ordered crystal. r²SCAN, PBEsol and RPBE each relaxed it at 0 K within its space group, and searched its primitive cell for a lower electronic or magnetic state. Each keeps its own lattice. The main method is r²SCAN, whose lattice and moments any further method takes, with no such search. Spin–orbit coupling is left out unless it's named. Each film or square line is a flawless single crystal at 295 K, with the bulk's bands, and with walls that are assumed to scatter every electron diffusely. Grain boundaries, liners, surface states and confinement are left out, so the narrowest widths only show that model's limit. It's solved in the relaxation-time approximation, in which each state takes the transport time of the nearest patch of the Fermi surface in the bulk's full Boltzmann solution for scattering by phonons. A mean is over 192 evenly spread orientations, as for long grains in series.", "lab_check": "This model passed its lab check on elemental metals' films. With diffuse faces the main method differed from 16 measured rises in resistivity of thin single-crystal films, of 6 elemental metals and nearly all from one laboratory, by 39% on average (12 too low), where our limit for passing is 50%, and gave about half of the one magnet's. It differed from 12 less certain values by a factor of 1.5 on average. An earlier study of this model missed a stricter limit on more films. Lines are unchecked. No compound has a firm check.", "conventional_cell_by_method": {"r²SCAN": {"a_A": 5.0483, "c_A": 4.0021}, "PBEsol": {"a_A": 5.0124, "c_A": 3.9924}, "RPBE": {"a_A": 5.184, "c_A": 4.1117}}, "primitive_cell_in_r²SCAN": {"vectors_A": [[5.0483, 0.0, 0.0], [-2.5242, 4.372, 0.0], [0.0, 0.0, 4.0021]], "fractional_sites": [["Ca", 0.0, 0.0, 0.0], ["Cu", 0.3333, 0.6667, 0.0], ["Cu", 0.6667, 0.3333, 0.0], ["Cu", 0.5, 0.0, 0.5], ["Cu", 0.0, 0.5, 0.5], ["Cu", 0.5, 0.5, 0.5]]}, "largest_difference_from_a_fuller_solution_on_the_Cartesian_axes_at_5_to_20_nm_percent": {"r²SCAN": 2.3, "PBEsol": 2.4, "RPBE": 3.2}, "widths_nm": [2, 3, 4, 5, 7, 10, 15, 20, 30, 50], "mean_resistivity_uohm_cm": {"r²SCAN": {"bulk": 6.04, "film": [28.6, 21.9, 18.4, 16.2, 13.5, 11.4, 9.63, 8.73, 7.8, 7.05], "line": [58.8, 41.6, 32.8, 27.6, 21.5, 16.8, 13.2, 11.3, 9.5, 8.04]}, "PBEsol": {"bulk": 5.4, "film": [26.5, 20.3, 16.9, 14.9, 12.4, 10.4, 8.75, 7.9, 7.04, 6.34], "line": [55.1, 38.8, 30.5, 25.6, 19.9, 15.5, 12.1, 10.4, 8.63, 7.26]}, "RPBE": {"bulk": 6.33, "film": [29.8, 22.9, 19.2, 16.9, 14.1, 11.9, 10.1, 9.14, 8.16, 7.38], "line": [61.9, 43.7, 34.5, 29.0, 22.5, 17.7, 13.8, 11.9, 9.95, 8.42]}}, "least_and_most_of_the_orientations_tried_in_r²SCAN_uohm_cm": {"film": {"5 nm": [8.26, 20.9], "10 nm": [6.16, 14.3], "20 nm": [4.99, 10.7]}, "line": {"5 nm": [14.2, 33.7], "10 nm": [8.82, 20.1], "20 nm": [6.19, 13.4]}}, "by_top_face_in_r²SCAN_uohm_cm": {"(0001), with the current along [11-20]": {"film": {"5 nm": 14.6, "10 nm": 11.3, "20 nm": 9.34}, "line": {"5 nm": 26.4, "10 nm": 17.0, "20 nm": 12.1}}, "(0001), with the current at right angles to [11-20]": {"film": {"5 nm": 14.6, "10 nm": 11.3, "20 nm": 9.34}, "line": {"5 nm": 31.0, "10 nm": 19.4, "20 nm": 13.2}}, "(10-10), with the current along [0001]": {"film": {"5 nm": 8.26, "10 nm": 6.16, "20 nm": 4.99}, "line": {"5 nm": 14.2, "10 nm": 8.82, "20 nm": 6.19}}, "(10-10), with the current at right angles to [0001]": {"film": {"5 nm": 14.7, "10 nm": 11.4, "20 nm": 9.49}, "line": {"5 nm": 26.5, "10 nm": 17.0, "20 nm": 12.1}}, "(11-20), with the current along [0001]": {"film": {"5 nm": 8.81, "10 nm": 6.35, "20 nm": 5.05}, "line": {"5 nm": 14.2, "10 nm": 8.82, "20 nm": 6.19}}, "(11-20), with the current at right angles to [0001]": {"film": {"5 nm": 20.7, "10 nm": 14.3, "20 nm": 10.7}, "line": {"5 nm": 31.0, "10 nm": 19.4, "20 nm": 13.2}}, "(10-11), with the current along [-12-10]": {"film": {"5 nm": 18.1, "10 nm": 12.9, "20 nm": 10.1}, "line": {"5 nm": 26.8, "10 nm": 17.2, "20 nm": 12.3}}, "(10-11), with the current at right angles to [-12-10]": {"film": {"5 nm": 20.2, "10 nm": 13.0, "20 nm": 9.21}, "line": {"5 nm": 29.1, "10 nm": 17.2, "20 nm": 11.2}}}, "mean_resistivity_of_a_10_nm_line": {"range_across_methods_as_percent_of_their_mean": 13.0, "over_copper's_in_the_same_functional": {"r²SCAN": 2.07, "PBEsol": 1.93, "RPBE": 2.04}}, "mean_resistivity_of_a_5_nm_line": {"range_across_methods_as_percent_of_their_mean": 12.0, "over_copper's_in_the_same_functional": {"r²SCAN": 1.9, "PBEsol": 1.78, "RPBE": 1.88}}, "run_times": ["r²SCAN relaxation of the crystal, with a search for lower electronic states, in the DFT code (6 atoms): 67 s on 32 vCPUs (AMD EPYC 9755).", "PBEsol relaxation of the crystal, with a search for lower electronic states, in the DFT code (6 atoms): 28 s on 32 vCPUs (AMD EPYC).", "RPBE relaxation of the crystal, with a search for lower electronic states, in the DFT code (6 atoms): 30 s on 32 vCPUs (AMD EPYC).", "r²SCAN phonons and phonon-limited resistivity, in the DFT code (6 atoms): 131 s on one H100.", "PBEsol phonons and phonon-limited resistivity, in the DFT code (6 atoms): 190 s on one H100.", "RPBE phonons and phonon-limited resistivity, in the DFT code (6 atoms): 136 s on one H100."]}